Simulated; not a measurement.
{"formula": "Zr3WN6", "space_group": "Cmc2_1", "property": "Seebeck coefficient against doping and temperature", "of": {"carriers": "electrons"}, "method": {"name": "Boltzmann equation at a constant relaxation time, on r²SCAN's bands with spin–orbit coupling", "program": "The DFT code and BoltzTraP2 26.3.1", "known_error": "In our only tests with gaps over 1 eV in r²SCAN, on three oxides and TiCoSb, whose gaps reach 2.2 eV, it fell short of all 14 measured coefficients, typically by a third."}, "notes": ["BoltzTraP2 interpolated the bands from 218 k-points that symmetry leaves distinct, and misses further points near the edges by about 2 meV.", "Each mass is that of one parabolic band with as many electrons and the same conductivity or Seebeck coefficient.", "The values without an axis are for grains of all orientations side by side.", "While one sign of carrier conducts, the coefficient depends on how the relaxation time changes with energy, and not on its length. The second set of values has scattering in proportion to the density of states, which in doped crystals missed measurements by more, nearly always falling short, and sometimes had the wrong sign.", "The highest power factor is sought among the dopings of 10¹⁷ to 10²¹ per cm³ that give the coefficient the carriers' own sign, and leave the Fermi level within 0.5 eV of the gap.", "Doping only moves the Fermi level in the static crystal's bands, which is crude at 10²¹ per cm³. Phonon drag and polarons are left out, and whether the crystal can be so doped or so heated isn't calculated.", "The remaining notes are on the crystal's structure and ground state.", "The gap in r²SCAN is typically 20 to 30% too narrow, by our tests."], "values": {"net_doping_per_cm3": [1e+18, 1e+19, 1e+20, 1e+21], "seebeck_coefficient_microvolt_per_K": {"300 K": [-566, -369, -184, -64], "600 K": [-669, -471, -278, -115], "900 K": [-727, -529, -333, -152]}, "seebeck_coefficient_with_scattering_by_density_of_states_microvolt_per_K": {"300 K": [-503, -307, -128, -15], "600 K": [-597, -399, -207, -48], "900 K": [-654, -456, -261, -86]}, "seebeck_coefficient_by_axis_microvolt_per_K": {"a": {"300 K": [-570, -373, -190, -69], "600 K": [-676, -478, -284, -117], "900 K": [-729, -530, -334, -149]}, "b": {"300 K": [-561, -364, -180, -57], "600 K": [-657, -459, -266, -97], "900 K": [-707, -509, -312, -126]}, "c": {"300 K": [-563, -366, -182, -61], "600 K": [-668, -470, -277, -119], "900 K": [-732, -534, -338, -162]}}, "conductivity_over_relaxation_time_1e18_per_ohm_m_s": {"300 K": [0.026, 0.26, 2.5, 20], "600 K": [0.022, 0.22, 2.2, 18], "900 K": [0.018, 0.18, 1.8, 15]}, "conductivity_over_relaxation_time_by_axis_1e18_per_ohm_m_s": {"a": {"300 K": [0.031, 0.31, 3.0, 26], "600 K": [0.027, 0.27, 2.7, 23], "900 K": [0.023, 0.23, 2.2, 19]}, "b": {"300 K": [0.013, 0.13, 1.3, 9.3], "600 K": [0.011, 0.11, 1.0, 7.7], "900 K": [0.0081, 0.081, 0.78, 6.1]}, "c": {"300 K": [0.035, 0.34, 3.3, 26], "600 K": [0.029, 0.29, 2.8, 22], "900 K": [0.023, 0.23, 2.3, 20]}}, "fermi_level_above_the_conduction_band_bottom_eV": {"300 K": [-0.1, -0.04, 0.03, 0.17], "600 K": [-0.27, -0.15, -0.03, 0.14], "900 K": [-0.47, -0.29, -0.11, 0.1]}, "conductivity_mass_in_electron_masses": {"300 K": [1.1, 1.1, 1.1, 1.4], "600 K": [1.3, 1.3, 1.3, 1.6], "900 K": [1.6, 1.6, 1.6, 1.9]}, "seebeck_mass_in_electron_masses": {"300 K": [1.7, 1.8, 1.8, 2.2], "600 K": [2.0, 2.0, 2.0, 2.1], "900 K": [2.0, 2.0, 2.0, 2.1]}, "highest_power_factor_over_relaxation_time_1e10_W_per_m_K2_s": {"300 K": 9.5, "600 K": 25, "900 K": 35}, "doping_at_that_power_factor_per_cm3": {"300 K": 3e+20, "600 K": 6e+20, "900 K": 8e+20}, "seebeck_coefficient_at_that_power_factor_microvolt_per_K": {"300 K": -117, "600 K": -148, "900 K": -171}, "gap_of_these_bands_eV": 1.97}, "structure": {"cell": {"a": 8.592, "b": 10.934, "c": 5.321}, "sites": [["Zr", "4a", 0, 0.0951, 0], ["Zr", "8b", 0.1953, 0.4041, 0.0538], ["W", "4a", 0, 0.299, 0.5816], ["N", "4a", 0, 0.2875, 0.2274], ["N", "4a", 0, 0.4568, 0.7186], ["N", "8b", 0.1616, 0.019, 0.2777], ["N", "8b", 0.1631, 0.2299, 0.7531]], "relaxed_in": "r²SCAN", "starting_structure": "a calculated one from the Alexandria database"}, "ground_state": {"method": "r²SCAN", "program": "dft", "energy_above_hull_meV_per_atom": 0, "magnetic_order": "none"}, "notes_on_the_results": {"notes": ["The bands have a gap of 1.97 eV, against a gap of 1.98 eV without spin–orbit coupling.", "Within 0.3 eV of their bottom, the conduction bands have minima at a point near k = (0, 0, 0.31) (2 valleys). Here k is in the reciprocal axes of the conventional cell. Valleys with a barrier of under 15 meV between them count as one."]}, "run_times": {"this_property": ["r²SCAN+SOC single point with band energies, 2 runs (20 atoms, 48 k-points): 73 s (bands at 39 k-points) and 3.3 min (bands at 32 k-points) on 4 vCPUs.", "r²SCAN+SOC single point with band energies (20 atoms, 48 k-points, bands at 187 k-points): 6 s on one H100 GPU.", "BoltzTraP2, band interpolation and Boltzmann transport (20 atoms, 28 bands, 218 irreducible k-points): 8 s on 4 vCPUs (AMD EPYC).", "BoltzTraP2, band interpolation and search for valleys (20 atoms, 28 bands, 218 irreducible k-points): 4 s on 4 vCPUs (AMD EPYC).", "Together these used 19 vCPU-minutes and 6 s of an H100."]}}